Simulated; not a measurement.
{"formula": "CaAl12Si4O27", "space_group": "P-3", "property": "spin–orbit splittings at the band edges", "method": {"name": "r²SCAN with spin–orbit coupling", "program": "dft", "known_error": "In our tests on 11 semiconductors with no atom heavier than tellurium, r²SCAN's split-off energies were typically 5% under the measured ones (in Carrier and Wei, arXiv:cond-mat/0403409), while its gaps are usually too narrow, and its spin splittings have had only one test against measurement (Sakano et al., arXiv:1205.3005)."}, "notes": ["The bands, and so the gap, were made self-consistent with spin–orbit coupling, with no atom moved.", "The crystal has an inversion, which with time reversal keeps every level twofold, so no band's spins are split.", "Coordinates of k are in the reciprocal axes of the conventional cell.", "The remaining notes are on the crystal's structure and ground state.", "The measured crystal that matches it was made under high pressure, and may be only metastable at normal pressure.", "The gap in r²SCAN is typically 20 to 30% too narrow, by our tests."], "structure": {"cell": {"a": 7.232, "c": 8.61}, "sites": [["Ca", "1a", 0, 0, 0], ["Al", "6g", 0.0501, 0.2568, 0.3535], ["Al", "6g", 0.0859, 0.4532, 0.8652], ["Si", "2d", "1/3", "2/3", 0.1413], ["Si", "2d", "1/3", "2/3", 0.5535], ["O", "1b", 0, 0, 0.5], ["O", "2d", "1/3", "2/3", 0.7507], ["O", "6g", 0.045, 0.2252, 0.7587], ["O", "6g", 0.1039, 0.4918, 0.2383], ["O", "6g", 0.1551, 0.6984, 0.0008], ["O", "6g", 0.1648, 0.744, 0.5079]], "relaxed_in": "r²SCAN", "starting_structure": "a measured one from the Crystallography Open Database"}, "values": {"r²SCAN_gap_without_the_coupling_eV": 6.45, "r²SCAN_gap_with_the_coupling_eV": 6.45, "valence_top_at": "near k = (0.51, −0.28, 0.14)", "conduction_bottom_at": "Γ", "valence_spin_splitting_meV": 0, "valence_spin_splitting_coefficient_α_eV_Å": 0, "conduction_spin_splitting_meV": 0, "conduction_spin_splitting_coefficient_α_eV_Å": 0}, "ground_state": {"method": "r²SCAN", "program": "dft", "energy_above_hull_meV_per_atom": 27, "magnetic_order": "none"}, "notes_on_the_results": {"notes": ["Without the coupling, neither edge is a threefold level that lies clear of the other bands, so no split-off energy is given."]}, "run_times": {"this_property": ["r²SCAN+SOC single point with band energies (44 atoms, 24 k-points, with a search for the band edges over many further k-points): 30 s on 16 vCPUs (AMD EPYC)."]}}